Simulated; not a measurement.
{"formula": "TlAg2RuCl8", "space_group": "P2/m", "property": "Bader charges", "method": {"name": "r²SCAN+rVV10, with Bader's analysis of the density", "program": "our DFT code", "known_error": "In our tests on over 100 crystals, our DFT code's and VASP's mean charges of an element differed by 0.01 e in the median, and by about 0.3 e at most, in perchlorates, where our DFT code's match a calculation with all the electrons."}, "notes": ["Sites are numbered by element in the order of the structure's list, and are given only where an element's atoms differ by 0.05 e or more.", "A Bader charge is not an oxidation state: in a salt it's usually smaller, and in an alloy it also counts how the atoms share the space.", "Our own script averages the atoms' charges, and gives any maximum of the density on a bond between two like atoms of a non-metal or metalloid to those atoms.", "The values leave out spin–orbit coupling.", "The remaining notes are on the crystal's structure and ground state.", "Without a U, the gap in r²SCAN+rVV10 of a compound with moments on an open d shell can be several times too narrow.", "The magnetic orders were compared without spin–orbit coupling, which is strong on Ru, and can change which is lowest.", "r²SCAN+rVV10 can choose the wrong magnetic order, or give one to a crystal that really has none."], "caution": "The crystal's structure or ground state is in some doubt; see the notes after the results.", "values": {"mean_charges_e": {"Tl": 1.28, "Ag": 0.67, "Ru": 1.24, "Cl": -0.48}, "charges_of_unlike_sites_e": {"Cl1": -0.52, "Cl2": -0.49, "Cl3": -0.46}, "mean_basin_volumes_Å3": {"Tl": 19.7, "Ag": 18.6, "Ru": 13.3, "Cl": 26.5}}, "structure": {"cell": {"a": 5.897, "b": 7.727, "c": 6.211, "beta": 92.32}, "sites": [["Tl", "1a", 0, 0, 0], ["Ag", "2l", 0.5, 0.2629, 0.5], ["Ru", "1b", 0, 0.5, 0], ["Cl", "2m", 0.261, 0, 0.3414], ["Cl", "2n", 0.2303, 0.5, 0.3184], ["Cl", "4o", 0.2257, 0.2792, 0.8563]], "relaxed_in": "r²SCAN+rVV10", "starting_structure": "a calculated one from the Alexandria database"}, "ground_state": {"method": "r²SCAN+rVV10", "program": "our DFT code", "energy_above_hull_meV_per_atom": 23, "magnetic_order": "antiferromagnetic"}, "notes_on_the_results": {"notes": ["The remaining notes are on the crystal's structure and ground state.", "The crystal's strongest bonds, judged by their lengths, formed layers before its relaxation, and now form a three-dimensional network."]}, "run_times": {"this_property": ["Our DFT code, r²SCAN+rVV10 single point with Bader charges (24 atoms, 90 k-points, spin-polarised): 1.7 min on 16 vCPUs (Intel Xeon)."]}}